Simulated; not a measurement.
{"film": "borosilicate glass with four B to 15 Si", "guest": "Y", "charge": "+1", "method": "Plane-wave PAW DFT in our DFT code, at Γ, in fixed periodic cells with one added atom of the guest. Many starts were proposed by a learned potential, and r²SCAN found every structure here, with a cutoff of 330 eV, coarse grids and a held total spin. Energies are single points at those structures, with a free spin and the program's search for lower electronic states, in r²SCAN, r²SCAN+rVV10 and PBEsol at 570 eV, and in HSE06 and DD-PBE0 at 510 eV. (The cutoffs are smooth, and the program's warnings quote their upper ends, 10% higher.) Another method may prefer another site, spin or path than r²SCAN's. DD-PBE0 is PBE0 with 1/ε∞ of exact exchange, here 0.47. A full shell with a wide gap was tested for a magnetic state only in r²SCAN. There is no spin–orbit coupling, and no thermal or zero-point term. A cell's highest filled and lowest empty Kohn–Sham levels are given where they lie at the guest, shifted for its images, which can put them outside the gap.", "cells": "The film is modelled by 5 periodic cells, with no surface, which were chosen from 12 for a low energy and a wide gap. Each was built from chosen groups, with no dangling bond, by Wooten, Winer and Weaire's bond switching on our own rough springs, at a chosen 2.12 g/cm³, so its chemistry is assumed, and a deposited film has more defects. The learned potential PET-MAD-S 1.6 then relaxed each, with or without a brief anneal, and kept whichever of 40 or more local disturbances lowered it, and r²SCAN+rVV10 relaxed it to zero stress. This record uses 2 of them.", "check_against_measurements": "This film and charge haven't been checked. In the method's main check, which it missed, singly charged ions' barriers in SiO₂ and As₂Se₃ were about a quarter too low. Six looser comparisons were from 56% too low to 31% too high, and four disputed or doubtful measurements were missed by factors of 2 to 9.", "known_errors": "Cells' barriers scatter by a median 21% of their mean. A missed chain leaves a barrier too high, and a missed site too low. Searched twice as hard from another seed, 11 barriers under 2.8 eV moved by a mean of 7% (37% at worst). Higher ones are usually too high: 11 moved by a mean of 12% (39% at worst), mostly downwards. The RPA, at r²SCAN's structures, differed from 113 full shells' barriers by a mean of 4%, and VASP's r²SCAN from 14 barriers by 1%. In cells four times as large, 9 barriers at charge +1 moved by a mean of 1.4%, and 3 other saddles weren't found again. Real films have rarer and deeper traps, and other defects, than a few small cells do.", "film_alone": {"atoms_in_a_cell": {"Si": 30, "B": 8, "O": 72}, "density_g_per_cm3": 2.11, "r²SCAN_permittivity_at_Γ_as_a_median_of_three_cells": {"static": 3.62, "optical": 2.11}, "gap_at_Γ_eV": {"r²SCAN": 6.36, "r²SCAN+rVV10": 6.22, "PBEsol": 5.68, "HSE06": 7.48, "DD-PBE0": 10.54}}, "definitions": "A cell's barrier is the highest top on the lowest chain of hops found that takes the guest from its lowest site to a site at least 10 Å away, and counts from the lowest site. The search, in r²SCAN, pulled the guest from the low sites in many directions, ran elastic bands between some of them, converged the saddles that mattered, and relaxed to both sides of each. The other methods were run only at the first site and r²SCAN's one or two highest tops, so they can miss their own highest. It's that atom's own barrier, with no field and no other defect. The charge is the whole cell's, and the barrier has no correction for its images. The film's strain energy is that of its atoms as they stand, with the guest taken away, over the untouched film. Its lasting change compares the last site with the first, each emptied and relaxed. Two of the film's atoms count as bonded up to 0.33 Å over their covalent radii's sum, unless both are Si, Ge, B or P and they share two or more N, O or C neighbours. A bond is listed as broken or made only if their distance also changes by over 0.5 Å, and a metal's contacts with metals, Si or Ge aren't listed.", "this_charge's_mean_energy_over_the_stablest_at_mid-gap_eV": {"r²SCAN": 0.0, "HSE06": 0.0}, "mean_barrier_eV": {"r²SCAN": 3.79, "r²SCAN+rVV10": 3.72, "PBEsol": 3.47, "HSE06": 3.89, "DD-PBE0": 3.95}, "methods_spread_percent_of_r²SCAN's": 13, "methods_agree_on_the_cells'_order": true, "rates": {"about": "log₁₀ of the rate a second of such a move, from each method's mean barrier, with an assumed prefactor of 10¹³ a second, no field, and the film and the charge unchanged. An error of 0.2 eV is 1.5 powers of ten at 400 °C.", "100 °C": {"r²SCAN": -38.2, "r²SCAN+rVV10": -37.2, "PBEsol": -33.9, "HSE06": -39.5, "DD-PBE0": -40.3, "r²SCAN's_slowest_and_fastest_cells": [-38.3, -38.2]}, "400 °C": {"r²SCAN": -15.4, "r²SCAN+rVV10": -14.9, "PBEsol": -13.0, "HSE06": -16.1, "DD-PBE0": -16.6, "r²SCAN's_slowest_and_fastest_cells": [-15.5, -15.4]}}, "by_cell": {"cell 1": {"search": "7 paths that a learned potential proposed, 298 pulls (87 of them drawing together atoms of the film that had lost a bond) and 19 bands met 231 sites and 27 converged saddles, in 24,556 force calls, of which the last 7,982 gained little or nothing.", "barrier_eV": {"r²SCAN": 3.8, "r²SCAN+rVV10": 3.71, "PBEsol": 3.5, "HSE06": 3.97, "DD-PBE0": 4.04}, "r²SCAN": {"lowest_site": {"film's_bonds_changed": {"broken": {"Si–O": 1, "B–O": 1}, "made": {"Si–B": 1}}, "neighbours_Å": "O 2.02, O 2.05, O 2.43, O 2.57, O 2.65", "guest's_Bader_charge_e": 2.28, "cell's_moment_μB": 0, "lowest_empty_level": {"over_the_film's_valence_edge_eV": 4.94, "share_on_the_guest": 0.32}, "film's_strain_energy_eV": 9.07, "atoms_within_3.6_Å_of_the_guest_xyz": "O 1.18 1.41 -0.85; O -0.93 1.05 1.49; O 1.97 -0.99 1.02; O -2.06 -1.13 -1.03; O 0.61 -2.57 0.11; B -1.32 2.33 1.34; B 1.87 -2.32 0.61; O -1.60 2.75 0.04; B -2.29 -2.29 -0.21; O 2.35 1.22 2.28; Si 1.66 2.57 -1.84"}, "highest_top": {"distance_from_the_lowest_site_Å": 7.1, "film's_bonds_changed_since_then": {"broken": {"Si–B": 1}, "made": {"Si–O": 1, "B–O": 1}}, "neighbours_Å": "O 2.22, O 2.40, O 2.46, O 2.55, O 2.57, Si 3.47", "guest's_Bader_charge_e": 1.6, "cell's_moment_μB": 0.0, "guest's_Hirshfeld_moment_μB": 0.35, "highest_filled_level": {"over_the_film's_valence_edge_eV": 3.45, "share_on_the_guest": 0.58}, "lowest_empty_level": {"over_the_film's_valence_edge_eV": 4.87, "share_on_the_guest": 0.53}, "film's_strain_energy_eV": 3.73, "atoms_within_3.6_Å_of_the_guest_xyz": "O -0.95 -1.87 -0.72; O -1.96 -0.75 1.15; O -1.44 1.60 1.19; O 1.84 0.11 -1.77; O 0.74 2.27 -0.97; Si -1.74 -2.32 0.71; Si -2.81 0.64 1.12; Si 2.14 1.73 -1.65; O 0.55 -1.74 -2.88; Si -0.39 -2.73 -2.03; Si 0.87 -2.81 1.85; B -0.10 3.41 -1.08"}, "hops": [{"top_eV": 3.22, "top_is": "the highest point of a pull or a band, as no saddle converged", "neighbours_at_the_top_Å": "O 2.04, O 2.25, O 2.38, O 2.40, O 2.53, O 2.57", "next_site_eV": 0.63, "neighbours_there_Å": "O 2.05, O 2.09, O 2.47, O 2.56, O 2.63, O 2.63, O 2.66", "guest_moves_Å": 3.3, "film's_largest_move_Å": 1.4, "lesser_sites_passed": 1}, {"top_eV": 3.3, "neighbours_at_the_top_Å": "O 1.99, O 2.13, O 2.37, O 2.45, O 2.76, O 3.03", "next_site_eV": 2.44, "neighbours_there_Å": "O 1.97, O 2.14, O 2.25, O 2.52", "guest_moves_Å": 5.7, "film's_largest_move_Å": 2.4, "lesser_sites_passed": 4}, {"top_eV": 3.68, "neighbours_at_the_top_Å": "O 2.01, O 2.05, O 2.39, O 2.55, Si 2.86", "next_site_eV": 1.56, "neighbours_there_Å": "O 2.01, O 2.46, O 2.59, O 2.72, Si 2.92", "guest_moves_Å": 3.3, "film's_largest_move_Å": 2.0, "lesser_sites_passed": 2}, {"top_eV": 3.8, "neighbours_at_the_top_Å": "O 2.22, O 2.40, O 2.46, O 2.55, O 2.57, Si 3.47", "next_site_eV": 1.37, "neighbours_there_Å": "O 2.00, B 2.54, O 2.56, O 2.79, O 2.81, O 2.92", "guest_moves_Å": 3.3, "film's_largest_move_Å": 1.8, "lesser_sites_passed": 2}, {"top_eV": 3.05, "neighbours_at_the_top_Å": "B 2.33, O 2.34, O 2.45, O 2.61, O 2.68, O 2.84", "next_site_eV": 1.92, "neighbours_there_Å": "O 2.04, B 2.38, O 2.46, O 2.48, O 2.53, O 3.01, O 3.14", "guest_moves_Å": 1.2, "film's_largest_move_Å": 2.1, "lesser_sites_passed": 1}, {"top_eV": 2.79, "neighbours_at_the_top_Å": "O 2.00, B 2.40, O 2.43, O 2.46, O 2.56, O 3.11, O 3.11", "next_site_eV": 2.47, "neighbours_there_Å": "O 2.01, O 2.31, O 2.38, O 2.54, B 2.55, O 2.58", "guest_moves_Å": 1.5, "film's_largest_move_Å": 2.3, "lesser_sites_passed": 1}], "film's_bonds_changed_at_the_end": {"broken": {"Si–B": 1, "B–O": 1}, "made": {"Si–B": 1, "Si–O": 1, "B–O": 1}}, "lasting_change_in_the_film_eV": 0.0}}, "cell 2": {"search": "6 paths that a learned potential proposed, 256 pulls (96 of them drawing together atoms of the film that had lost a bond) and 10 bands met 224 sites and 29 converged saddles, in 23,059 force calls, of which the last 8,404 gained little or nothing.", "barrier_eV": {"r²SCAN": 3.79, "r²SCAN+rVV10": 3.73, "PBEsol": 3.44, "HSE06": 3.82, "DD-PBE0": 3.87}, "r²SCAN": {"lowest_site": {"film's_bonds_changed": {"broken": {"Si–O": 1, "B–O": 2}, "made": {"Si–B": 1, "B–O": 1}}, "neighbours_Å": "O 2.07, O 2.09, O 2.43, O 2.43, O 2.58, O 2.59, O 2.74", "guest's_Bader_charge_e": 2.28, "cell's_moment_μB": 0, "film's_strain_energy_eV": 10.24, "atoms_within_3.6_Å_of_the_guest_xyz": "O 0.92 -0.10 1.85; O -2.04 0.44 -0.02; O 1.27 -0.94 -1.84; O 1.42 1.85 -0.69; O -0.23 2.46 0.74; O -1.58 -1.86 0.87; O 2.55 -0.99 0.11; B 0.62 2.90 -0.22; Si -2.80 -0.74 0.72; Si 2.46 -0.44 1.69; B 2.50 -1.26 -1.22; O -0.39 0.00 -3.51; O 0.35 -3.37 1.04"}, "highest_top": {"distance_from_the_lowest_site_Å": 5.7, "film's_bonds_changed_since_then": {"broken": {"Si–B": 1, "B–O": 3}, "made": {"Si–B": 1, "B–O": 3}}, "neighbours_Å": "O 2.09, O 2.15, O 2.19, B 2.33, O 2.34, O 2.43", "guest's_Bader_charge_e": 2.27, "cell's_moment_μB": 0, "lowest_empty_level": {"over_the_film's_valence_edge_eV": 4.49, "share_on_the_guest": 0.49}, "film's_strain_energy_eV": 12.39, "atoms_within_3.6_Å_of_the_guest_xyz": "O -1.38 -1.57 0.05; O -1.41 1.30 0.97; O -0.05 2.06 -0.73; B -1.31 1.88 -0.39; O 2.23 0.11 0.71; O 1.53 -1.87 -0.25; O -2.11 1.04 -1.18; B 2.19 -1.29 0.80; O 2.82 0.71 -1.76; Si 3.27 1.03 -0.23; Si -1.73 1.80 2.49"}, "hops": [{"top_eV": 2.48, "neighbours_at_the_top_Å": "O 2.05, O 2.26, O 2.33, O 2.35, O 2.38, O 2.49, O 2.68", "next_site_eV": 0.09, "neighbours_there_Å": "O 2.12, O 2.16, O 2.38, O 2.38, O 2.40, O 2.44", "guest_moves_Å": 1.8, "film's_largest_move_Å": 2.4, "lesser_sites_passed": 4}, {"top_eV": 1.78, "neighbours_at_the_top_Å": "O 2.07, O 2.07, O 2.38, O 2.41, O 2.48, O 2.81, O 3.12", "next_site_eV": 1.13, "neighbours_there_Å": "O 2.05, O 2.26, O 2.37, O 2.37, O 2.54, O 2.68, O 2.74", "guest_moves_Å": 3.9, "film's_largest_move_Å": 2.1, "lesser_sites_passed": 2}, {"top_eV": 2.09, "top_is": "the highest point of a pull or a band, as no saddle converged", "neighbours_at_the_top_Å": "O 2.15, O 2.20, O 2.33, O 2.35, O 2.46, O 2.54", "next_site_eV": 0.2, "neighbours_there_Å": "O 2.04, O 2.06, O 2.35, O 2.47, O 2.55, O 2.66", "guest_moves_Å": 0.5, "film's_largest_move_Å": 2.4, "lesser_sites_passed": 3}, {"top_eV": 3.79, "top_is": "the highest point of a pull or a band, as no saddle converged", "neighbours_at_the_top_Å": "O 2.09, O 2.15, O 2.19, B 2.33, O 2.34, O 2.43", "next_site_eV": 0.39, "neighbours_there_Å": "O 2.04, O 2.23, O 2.26, O 2.41, O 2.51, O 3.10", "guest_moves_Å": 4.3, "film's_largest_move_Å": 2.3, "lesser_sites_passed": 1}, {"top_eV": 1.24, "top_is": "the highest point of a pull or a band, as no saddle converged", "neighbours_at_the_top_Å": "O 2.01, O 2.25, O 2.26, O 2.27, O 2.54", "next_site_eV": 0.22, "neighbours_there_Å": "O 2.02, O 2.32, O 2.34, O 2.51, O 2.54, O 2.68, O 2.77", "guest_moves_Å": 3.8, "film's_largest_move_Å": 1.7, "lesser_sites_passed": 3}, {"top_eV": 2.41, "neighbours_at_the_top_Å": "O 2.07, O 2.31, O 2.35, O 2.44, O 2.48, O 2.51, O 2.84, O 3.06", "next_site_eV": 2.34, "neighbours_there_Å": "O 2.07, O 2.35, O 2.37, O 2.46, O 2.48, O 2.60, O 2.62, O 2.66", "guest_moves_Å": 2.8, "film's_largest_move_Å": 0.9}], "film's_bonds_changed_at_the_end": {"broken": {"Si–B": 1, "B–O": 3}, "made": {"Si–B": 1, "B–O": 4}}, "lasting_change_in_the_film_eV": -4.28}}}, "doubts": ["Some of these results are doubtful; see the notes after them."], "notes_on_the_results": {"doubts": ["At the highest top in cell 1, the state in r²SCAN, r²SCAN+rVV10 and DD-PBE0 has opposite spins on different atoms, but the structure was found without spin.", "The highest top in cell 2 is the highest point of a pull or a band, as no saddle converged, so it's rough."]}, "run_times": ["further relaxations at one charge, in r²SCAN at the searches' cutoff, in our DFT code, 2 runs (111 atoms): 125 to 139 s each on one H100.", "a stretch of the search for hops, in r²SCAN at the searches' cutoff, in our DFT code, 4 runs (111 atoms): 403 to 2,593 s each on one H100.", "searches for saddles and their ends with a learned potential, and not DFT, 4 runs (111 atoms): 598 to 714 s each on one shared H100.", "saddles from proposed paths, in r²SCAN at the searches' cutoff, in our DFT code, 2 runs (111 atoms): 258 to 282 s each on one H100.", "bands that could complete a lower chain, in r²SCAN at the searches' cutoff, in our DFT code (111 atoms): 87 s on one H100.", "single points in r²SCAN, with the search for lower states, in our DFT code, 7 runs (110 to 111 atoms): 117 to 625 s each on 8 vCPUs (AMD EPYC 9755).", "single points in r²SCAN, then r²SCAN+rVV10, then PBEsol, with the search for lower states, in our DFT code, 5 runs (111 atoms): 146 to 525 s each on 8 vCPUs (AMD EPYC 9755).", "single points in HSE06, then DD-PBE0, with the search for lower states, in our DFT code, 5 runs (111 atoms): 32 to 86 s each on one H100.", "relaxations of the film with the guest taken out, in r²SCAN at the searches' cutoff, in our DFT code, 2 runs (110 atoms): 556 to 873 s each on 4 vCPUs (AMD EPYC 9755)."]}